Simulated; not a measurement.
{"formula": "Zn4InSe5", "space_group": "R3m", "property": "relaxed structure and formation energy", "method": {"name": "r²SCAN+rVV10", "program": "dft"}, "notes": ["A learned potential took the relaxation's first steps, and DFT finished it. No distortion of lower symmetry was looked for, except any that an order of spins or orbitals brings, so the crystal may be unstable against one.", "The hull is built from a list of measured and predicted phases of these elements, in the same method. Most of those were relaxed by a learned potential and then loosely by DFT, which in a few left the potential's cell as it was.", "The states at the Fermi level are averaged over about 0.1 eV.", "A label such as Zn1 counts that element's sites, in the structure's order.", "The formation energy is relative to hcp Zn, fcc In and trigonal Se.", "Our list of phases has no other structure of this formula, so none was compared."], "caution": "Some of these results are doubtful; see the notes after them.", "values": {"formation_energy_eV_per_atom": -0.685, "energy_above_hull_meV_per_atom": 109, "cohesive_energy_eV_per_atom": 2.97, "band_gap_eV": 0.0, "states_at_fermi_level_per_eV_per_atom": 0.1, "unenhanced_sommerfeld_coefficient_mJ_per_K2_per_mol_of_atoms": 0.23, "density_g_per_cm3": 5.28, "volume_Å3_per_atom": 24.24, "magnetic_order": "antiferromagnetic", "kind_of_order_is_decided_in_this_method": false, "net_moment_μB_per_formula_unit": 0.0, "dimensions_of_bonding": 3, "is_polar": true, "nearest_neighbours_Å": {"Zn–Se": 2.45, "In–Se": 2.72}, "neighbours": {"Zn1, Zn2, Zn3 and Zn4": "4 Se at 2.45 to 2.47 Å [ZnSe₄ tetrahedron]", "In": "4 Se (3 at 2.72 and 1 at 2.94 Å) [InSe₄, with angles of 95 and 122°]", "Se1, Se2 and Se4": "4 Zn at 2.45 to 2.46 Å", "Se3": "3 Zn at 2.45 Å and 1 In at 2.94 Å", "Se5": "1 Zn at 2.47 Å and 3 In at 2.72 Å"}, "shortest_distances_of_other_pairs_Å": {"Zn–Zn": 3.98}, "lowest_mixture_of_other_formulas": [{"formula": "ZnSe", "space_group": "F-43m", "share_of_atoms": 0.8, "formation_energy_eV_per_atom": -0.828, "structure_is_from": "the Materials Project"}, {"formula": "InSe", "space_group": "R3m", "share_of_atoms": 0.2, "formation_energy_eV_per_atom": -0.654, "structure_is_from": "the Materials Project"}], "energy_above_that_mixture_meV_per_atom": 109}, "structure": {"cell": {"a": 4.016, "c": 52.073}, "sites": [["Zn", "3a", 0, 0, 0], ["Zn", "3a", 0, 0, 0.1866], ["Zn", "3a", 0, 0, 0.3955], ["Zn", "3a", 0, 0, 0.7911], ["In", "3a", 0, 0, 0.5918], ["Se", "3a", 0, 0, 0.1395], ["Se", "3a", 0, 0, 0.3482], ["Se", "3a", 0, 0, 0.5354], ["Se", "3a", 0, 0, 0.7439], ["Se", "3a", 0, 0, 0.9526]], "relaxed_in": "r²SCAN+rVV10", "before_relaxation": {"source": "a calculated one from the Alexandria database", "space_group": "R3m", "cell": {"a": 4.102, "c": 52.63}, "sites": [["Zn", "3a", 0, 0, 0], ["Zn", "3a", 0, 0, 0.1876], ["Zn", "3a", 0, 0, 0.3958], ["Zn", "3a", 0, 0, 0.7917], ["In", "3a", 0, 0, 0.5921], ["Se", "3a", 0, 0, 0.1403], ["Se", "3a", 0, 0, 0.3482], ["Se", "3a", 0, 0, 0.5367], ["Se", "3a", 0, 0, 0.7443], ["Se", "3a", 0, 0, 0.9521]]}}, "notes_on_the_results": {"notes": ["Through their 4 Se, Zn1 and Zn2 each share corners with 9 Zn (Zn–Se–Zn 109 to 110°) and 3 In. Through their 4 Se, Zn3 and Zn4 each share corners with 12 Zn (Zn–Se–Zn 109 to 110°). Through its 4 Se, In shares corners with 6 Zn and 6 In (In–Se–In 95°).", "The magnetic order is undecided, since the lowest states are too close to rank with confidence. DFT often gives a metal weak moments that the real one lacks, so this one's may not be real.", "It has no gap, as the valence and conduction bands overlap, by at least 0.35 eV."], "on_the_method": {"known_error": "On compounds with a large volume per atom in our tests, it missed measured formation enthalpies by 0.06 eV per atom and volumes by 1.7% on average. Its competing phases and elements may have used any of our builds. Put on one zero, their energies agreed within 0.13 meV per atom in nine of ten, but about one magnetic run in fifty ended in another state."}}, "run_times": {"relaxation_and_ground_state": ["The learned potential PET-MAD, first guess at the structure, which DFT may not use (10 atoms): 12 s on 4 vCPUs (Intel Xeon).", "r²SCAN+rVV10 single point, 3 runs (10 atoms): from 18 s (169 k-points, light settings) to 32 s (169 k-points, spin-polarised, light settings) on 4 vCPUs (Intel Xeon), summing to 76 s.", "r²SCAN+rVV10 single point, 8 runs (spin-polarised): from 7 s (10 atoms, 200 k-points, light settings) to 56 s (20 atoms, 100 k-points, light settings) on 16 vCPUs, summing to 3.0 min.", "r²SCAN+rVV10 relaxation (10 atoms, 196 k-points, spin-polarised, 6 steps): 33 s on 16 vCPUs (Intel Xeon).", "r²SCAN+rVV10 single point with band energies, 3 runs (20 atoms, 256 k-points, spin-polarised): from 33 s (bands at 11 k-points) to 2.6 min (bands at 15 k-points) on 16 vCPUs, summing to 4.0 min.", "Together these used 2.1 vCPU-hours."]}}